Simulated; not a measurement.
{"formula": "MgPt4P6", "space_group": "C2/c", "property": "electric field gradients and quadrupole couplings", "method": {"name": "r²SCAN", "program": "dft", "known_error": "In our tests on 74 crystals, 83 quadrupole couplings of various elements lay typically 10% from the measured ones, and within 25% four times in five, though small ones can be far off."}, "notes": ["The gradients are for atoms at rest. Vzz is the tensor's principal value of largest size. A coupling is the size of eQVzz/h, for the isotope's tabulated quadrupole moment Q (Stone, IAEA, INDC(NDS)-0833, 2021). A site's number counts its element's sites in the structure's order.", "Spin–orbit coupling is left out, which can move the gradients at and beside Pt. In our tests it moved some heavy elements' by next to nothing, and Bi's in Bi₂Se₃ by over half."], "caution": "Some of these results are doubtful; see the notes after them.", "structure": {"cell": {"a": 8.091, "b": 7.957, "c": 11.428, "beta": 90.99}, "sites": [["Mg", "4e", 0, 0.0897, 0.25], ["Pt", "4a", 0, 0, 0], ["Pt", "4b", 0, 0.5, 0], ["Pt", "8f", 0.2204, 0.214, 0.7499], ["P", "8f", 0.1109, 0.4823, 0.6952], ["P", "8f", 0.1375, 0.2463, 0.9476], ["P", "8f", 0.2478, 0.3629, 0.4458]], "relaxed_in": "r²SCAN", "starting_structure": "a guess, made by putting other elements into another crystal's structure, and relaxing or resizing it with learned potentials"}, "values": {"sites": {"Mg": {"Vzz_1e21_V_per_m2": -0.74, "asymmetry": 0.7, "Vzz_axis": "along a", "isotope": "25Mg", "quadrupole_coupling_size_MHz": 3.56, "highest_NQR_line_MHz": 0.989}, "Pt1": {"Vzz_1e21_V_per_m2": null}, "Pt2": {"Vzz_1e21_V_per_m2": null}, "Pt3": {"Vzz_1e21_V_per_m2": null}, "P1": {"Vzz_1e21_V_per_m2": 3.39, "asymmetry": 0.52}, "P2": {"Vzz_1e21_V_per_m2": 3.1, "asymmetry": 0.75}, "P3": {"Vzz_1e21_V_per_m2": 3.0, "asymmetry": 0.31}}}, "ground_state": {"method": "r²SCAN", "program": "dft", "energy_above_hull_meV_per_atom": 35, "magnetic_order": "none"}, "notes_on_the_results": {"notes": ["In 10²¹ V/m², Vzz comes out as +57.9 (asymmetry 0.34) at Pt1, +4.74 (asymmetry 0.89) at Pt2 and +55.3 (asymmetry 0.19) at Pt3. That isn't given as a value, since it's what is left of large parts that cancel, on which our codes have disagreed.", "At P1, P2 and P3, a coarser mesh of k-points may change the gradient by up to a quarter, or by 0.04 × 10²¹ V/m² where it is small.", "Where the asymmetry is near 1, Vzz's sign and axis say little."]}, "run_times": {"this_property": ["r²SCAN single point with electric field gradients, 2 runs (22 atoms): 17 s (240 k-points) and 39 s (512 k-points) on 16 vCPUs (AMD EPYC)."]}}